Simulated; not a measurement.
{"formula": "BaGeTeO6", "space_group": "P312", "property": "point defect", "of": {"defect": "Te on Ge's site"}, "method": {"name": "HSE06 supercell at one k-point, with the atoms held where r²SCAN left them after a search in PBEsol, and corrected for its size", "program": "VASP 6.6.1, with our DFT code for the band gap and the permittivities, and pydefect 0.10.1 for the correction"}, "notes": ["Charges from +2 to 0 were calculated, in a supercell of 72 atoms whose images lie 10.2 Å apart. There, at one mean-value k-point, away from Γ, VASP relaxed ten defect structures with PBEsol, and then, with r²SCAN, the best at each charge that the defect held. A relaxation stops, often at its first step in the second functional, once it is predicted to gain under 4 meV more in the first or 8 meV in the second, and that gain is counted. One that runs out of steps may have up to 50 meV left. The size correction (after Kumagai and Oba) uses a static permittivity of 7.8 to 10.6 by axis.", "VASP then ran HSE06 on three of the defect's structures and on the perfect cell, with the atoms held. Those are the states that were stable in r²SCAN or might become so, and the hybrid hasn't tested any other charge. The valence-band top is the perfect cell's highest level, moved by r²SCAN's step from its k-point to the true top, and the gap of 5.0 eV is HSE06's by our DFT code. These values leave out spin–orbit coupling, which hardly changes the ground state's gap.", "Only the nearest neighbours are listed, so longer bonds may be left out.", "The remaining notes are on the crystal's structure and ground state.", "The gap in r²SCAN is typically 20 to 30% too narrow, by our tests."], "caution": "Some of these results are doubtful; see the notes after them.", "values": {"host_band_gap_eV": 5.03, "stable_charges": [2, 0], "further_charges_may_be_stable": true, "transition_levels": [{"charges": "+2/0", "above_valence_band_eV": 3.1, "below_conduction_band_eV": 1.93}]}, "structure": {"cell": {"a": 5.11, "c": 5.848}, "sites": [["Ba", "1a", 0, 0, 0], ["Ge", "1d", "1/3", "2/3", 0.5], ["Te", "1f", "2/3", "1/3", 0.5], ["O", "6l", 0.0039, 0.3885, 0.6856]], "relaxed_in": "r²SCAN", "starting_structure": "a calculated one, made by putting other elements into a structure from the Materials Project or the Crystallography Open Database and relaxing it with the learned potential PET-OMat"}, "ground_state": {"method": "r²SCAN", "program": "our DFT code", "energy_above_hull_meV_per_atom": 0, "magnetic_order": "none"}, "notes_on_the_results": {"notes": ["As the Fermi level rises through the gap, the defect's charge goes from +2 to 0. (+2/0) lies 3.10 eV above the valence-band top and 1.93 eV below the conduction-band bottom. It takes more than one electron at once, but there the charge +1 lies 0.01 eV higher, so near that a negative U isn't shown. No negative state was found to be stable in the gap.", "Counting from the valence-band top, the study from r²SCAN's energies, in the same gap, has (+2/0) at 3.14 eV.", "At a charge of +2, it has 6 O at 1.94 Å, where Ge had 6 O at 1.91 Å. At a charge of 0, it has 6 O at 2.05 to 2.24 Å, where Ge had 6 O at 1.91 Å.", "No run was made at a negative charge, since the search stops where PBEsol shows no level of the defect's own for more electrons, so such a state isn't ruled out.", "HSE06 often makes so wide a gap too narrow, by a few tenths of an eV or, in the widest, by over 2 eV, so levels may lie further from one edge or both than is given, and one just inside the true gap may be missed.", "Another form of this crystal is 3 meV per atom lower, so this one may be unstable to a distortion that this supercell can't hold."], "on_the_method": {"known_error": "This sort of defect wasn't checked systematically, but donors' levels deeper than 0.1 eV were 0.3 eV from measured ones on average, and anion vacancies' 0.5 eV."}}, "run_times": {"this_property": ["Our DFT code, r²SCAN single point (9 atoms, 81 k-points): 8 s on 4 vCPUs (Intel Xeon).", "Our DFT code, HSE06 single point with band energies (9 atoms, 4×4×4 k-mesh, bands at 1 k-point): 23 s on 16 vCPUs (AMD EPYC).", "Our DFT code, r²SCAN single point with band energies (9 atoms, 180 k-points, bands at 4 k-points): 15 s on 4 vCPUs (AMD EPYC).", "Our DFT code, r²SCAN DFPT Γ-point phonons, permittivity and Born charges with their ground state (9 atoms, 81 k-points, further k-points of its own for the field's response): 20 s on 16 vCPUs (AMD EPYC).", "pydefect, finite-size charge corrections, 10 runs: 2 to 3 s each on 4 vCPUs, summing to 23 s.", "Its runs, timed or not, include those on the perfect crystal, and the semilocal search for the defect's structures."]}}